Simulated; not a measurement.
{"formula": "Na3Mg2SbO6", "space_group": "C2/m", "property": "elastic stiffness", "method": {"name": "r²SCAN, from the stresses under strains of about 1% with the atoms relaxed, at 0 K", "program": "dft", "known_error": "In our tests of r²SCAN on semiconductors and insulators without moments, the bulk modulus was typically 6% from the measured one (167 crystals), and the shear modulus 4%, mostly too high (57)."}, "notes": ["The constants are the independent ones, in Voigt's notation, with x along a and y in the plane of a and b.", "The first three moduli are a polycrystal's, as Hill's means of Reuss's and Voigt's bounds, and they give the sound speeds and the Debye temperature. The hydrostatic bulk modulus is a single crystal's, in the limit of zero pressure. The minimum conductivity is Cahill's estimate of what vibrations alone would carry in the same solid fully disordered, at high temperature, and isn't the crystal's.", "An elastically stable crystal can still have unstable vibrations.", "The values leave out spin–orbit coupling.", "The remaining notes are on the crystal's structure and ground state.", "The gap in r²SCAN is typically 20 to 30% too narrow, by our tests."], "values": {"bulk_modulus_GPa": 107, "shear_modulus_GPa": 76.3, "young_modulus_GPa": 185, "poisson_ratio": 0.21, "elastically_stable": true, "elastic_constants_GPa": {"C11": 247, "C12": 64.8, "C13": 37.1, "C22": 251, "C23": 37.7, "C33": 198, "C44": 56.8, "C55": 58.4, "C66": 91.9, "C15": 3.5, "C25": -0.7, "C35": 1.4, "C46": -0.7}, "density_g_per_cm3": 4.23, "hydrostatic_bulk_modulus_GPa": 106, "bulk_modulus_bounds_GPa": [106, 108], "shear_modulus_bounds_GPa": [74.1, 78.5], "universal_anisotropy_index": 0.32, "bulk_over_shear_modulus": 1.4, "young_moduli_along_x_y_z_GPa": [226, 230, 189], "linear_compressibilities_along_x_y_z_per_TPa": [2.74, 2.67, 4.03], "longitudinal_sound_speed_km_per_s": 7.03, "transverse_sound_speed_km_per_s": 4.25, "mean_sound_speed_km_per_s": 4.7, "debye_temperature_K": 629, "minimum_lattice_thermal_conductivity_W_per_m_K": 1.7}, "structure": {"cell": {"a": 5.326, "b": 9.219, "c": 5.652, "beta": 108.37}, "sites": [["Na", "2a", 0, 0, 0], ["Na", "4g", 0, 0.328, 0], ["Mg", "4h", 0, 0.1663, 0.5], ["Sb", "2d", 0, 0.5, 0.5], ["O", "4i", 0.2512, 0, 0.7028], ["O", "8j", 0.2265, 0.3413, 0.7038]], "relaxed_in": "r²SCAN", "starting_structure": "a calculated one, made by putting other elements into a structure from the Materials Project or the Crystallography Open Database and relaxing it with the learned potential PET-OMat"}, "ground_state": {"method": "r²SCAN", "program": "dft", "energy_above_hull_meV_per_atom": 0, "magnetic_order": "none"}, "run_times": {"this_property": ["r²SCAN relaxation in a fixed cell for the elastic constants, 9 runs (12 atoms, 160 k-points): from 3 s (1 step) to 41 s (4 steps) on 16 vCPUs, summing to 2.2 min."]}}